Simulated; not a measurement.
{"formula": "C3H10N2TeZn", "space_group": "Pbcm", "property": "orbital make-up of the electronic states", "method": {"name": "r²SCAN+rVV10, with Löwdin's projections of the states", "program": "our DFT code", "known_error": "In our tests on 61 crystals, our DFT code and VASP agreed within 0.05 eV on a centre and 1 point on a share nine times in ten, but another choice of orbitals often changes a share by 10 to 60% of itself, and typically moves a centre by 0.1 eV, or by 0.3 for an early metal's d and 0.7 for a metal's p."}, "notes": ["Our DFT code projects the states on free atoms' orbitals, made orthogonal by Löwdin's method, and our own script averages over energy, so counts and shares are approximate.", "A shell's centre is the mean energy of the middle 80% of its filled states, over all its element's atoms, and its marks are the means around their 10% and 90% points. Its count includes its share of the bonds, so a formally empty shell has one too.", "What a shell has below the lowest energy that is counted, as in the 2s bands of N, O and F, is left out, so its count can be short.", "In our tests against measurement (in arXiv:1505.05245 and arXiv:2007.11150), r²SCAN put the d states of Zn and Cd 1.6 to 3.2 eV too high.", "Energies are from the valence-band top, and states are counted down to −12 eV, or −17 for Zn 3d and Te 5s. A shell may have gaps between its marks, so its centre is a mean and needn't be a level. Weight in a distant band can pull a mark far out, and the centre too.", "The shares of the highest filled and the lowest empty state are means over any states that are degenerate with them. Those within 0.3 eV can differ, since a flatter band nearby can outweigh that state.", "These states are calculated without spin–orbit coupling, which would split Te 5p.", "The remaining notes are on the crystal's structure and ground state.", "The gap in r²SCAN+rVV10 is typically 20 to 30% too narrow, by our tests."], "caution": "Some of these results are doubtful; see the notes after them.", "values": {"filled_shells": {"N 2p": {"electrons_per_atom": 4.1, "centre_eV": -6.14, "lower_mark_eV": -9.0, "upper_mark_eV": -1.9}, "H 1s": {"electrons_per_atom": 0.6, "centre_eV": -6.32, "lower_mark_eV": -10.0, "upper_mark_eV": -3.3}, "Zn 3d": {"electrons_per_atom": 10.0, "centre_eV": -5.73, "lower_mark_eV": -6.4, "upper_mark_eV": -4.9}, "C 2p": {"electrons_per_atom": 2.9, "centre_eV": -6.02, "lower_mark_eV": -9.0, "upper_mark_eV": -3.9}, "Te 5s": {"electrons_per_atom": 1.9, "centre_eV": -9.72, "lower_mark_eV": -10.1, "upper_mark_eV": -6.9}, "Te 5p": {"electrons_per_atom": 5.2, "centre_eV": -0.8, "lower_mark_eV": -2.9, "upper_mark_eV": -0.2}}, "shares_within_0.3_eV_of_the_valence_band_top_percent": {"Te 5p": 83, "N 2p": 9, "H 1s": 3, "Zn 3d": 2, "C 2p": 1, "the rest": 2}, "shares_within_0.3_eV_of_the_conduction_band_bottom_percent": {"H 1s": 30, "C 2p": 7, "Te 5s": 7, "Te 5p": 5, "N 2p": 2, "the rest": 49}, "shares_of_the_highest_filled_state_percent": {"Te 5p": 79, "N 2p": 15, "H 1s": 3, "Zn 3d": 2, "C 2p": 1, "the rest": 1}, "shares_of_the_lowest_empty_state_percent": {"H 1s": 31, "Te 5s": 8, "C 2p": 7, "Te 5p": 3, "N 2p": 2, "the rest": 49}}, "structure": {"cell": {"a": 9.835, "b": 6.961, "c": 10.195}, "sites": [["N", "8e", 0.2053, 0.0432, 0.108], ["H", "4d", 0.3893, 0.2523, 0.25], ["H", "4d", 0.4812, 0.578, 0.25], ["H", "8e", 0.1765, 0.4966, 0.5151], ["H", "8e", 0.1846, 0.1868, 0.1163], ["H", "8e", 0.3705, 0.6436, 0.6204], ["H", "8e", 0.4078, 0.0752, 0.0399], ["Zn", "4d", 0.0881, 0.9063, 0.25], ["C", "4d", 0.4082, 0.097, 0.25], ["C", "8e", 0.353, 0.0119, 0.1231], ["Te", "4d", 0.154, 0.5469, 0.25]], "relaxed_in": "r²SCAN+rVV10", "starting_structure": "a measured one from the Crystallography Open Database"}, "ground_state": {"method": "r²SCAN+rVV10", "program": "our DFT code", "energy_above_hull_meV_per_atom": 51, "magnetic_order": "none"}, "notes_on_the_results": {"notes": ["The rest of the states lies in shells that aren't named, such as most elements' outer s, or in no orbital, as between the atoms. At the conduction-band bottom it is so large that the named shells are a poor description. Most metals' empty p shells aren't projected on, so their neighbours' counts and shares take in part of that weight."]}, "run_times": {"this_property": ["Our DFT code, r²SCAN+rVV10 single point with density of states (68 atoms, 36 k-points, 288-point k-mesh for the density of states): 1.8 min on 16 vCPUs (AMD EPYC)."]}}